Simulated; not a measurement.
{"step": "Ti(NH3)Br4* → Ti(HBr)(NH2)Br3*", "face": "TiN(100)", "about": "Part of a network of reactions for the thermal atomic layer deposition of TiN on itself. The slab was cut from the crystal at rev-vdW-DF2's lattice (a = 4.230 Å), and is 6.4 Å thick, with its lowest 50% of atoms held and N and Ti outermost. In rev-vdW-DF2 it had the lowest surface energy of 6 endings with the film's own formula, of 6 low-index faces that aren't polar, each in its smallest cell. In rev-vdW-DF2's tests of this slab with Cl, CO and an adatom, a finer k-mesh than the energies' moved an energy of adsorption by up to 0.03 eV (1.4%), a wider cell (where the site was the same) by 0.010 eV (0.5%), and more held layers by 0.12 eV (6.2%), where the percentages are of those energies' mean size. Its low work function can bring the program's warning of density in the vacuum, but 7.5 Å more vacuum moved the energies of NH₃, NH₂ and Br by under 0.001 eV (0.1% of their binding). Vibrations are taken on a rigid slab, so by the reduced mass the stretch of a bond to one of its N, other than H's, can be a quarter or more too low.", "method": "Plane-wave PAW DFT in our DFT code. rev-vdW-DF2 made the structures and vibrations, from starts that learned potentials proposed, and r²SCAN+rVV10, optB88-vdW and RPBE are single points on those structures. optB88-vdW is close kin to rev-vdW-DF2, so their agreement shows little, and RPBE has no dispersion, so it binds large fragments too weakly. A star marks what is adsorbed. Each fragment is alone in its cell on a clean face, where a film that grows is crowded and rough. Energies are electronic, with no zero-point energy unless they say so. The slab is Ti48N48, with its lowest 48 atoms held, in a cell of 1.07 nm² by 25 Å, with a dipole correction. Its k-mesh is 2×2 shifted for structures and 3×3 for energies, which are extrapolated from a Gaussian smearing of 0.2 eV. Each energy had a search for lower electronic states. rev-vdW-DF2's also tested for a magnet, and the other methods have spin only where it found one. Wavenumbers are with the slab held still, so by the reduced mass the stretch of a bond to one of its atoms is too low, by up to about half where that atom is much the lighter. Reactants and products are each at their lowest found, and apart, from runs that aren't among those timed here. Atoms count as bonded within 1.22 times the sum of their covalent radii plus 0.1 Å, and hollows of different stacking aren't told apart.", "search": "The learned potential PET-MAD began 18 scans and 40 guesses with the bonds half made, and refined the lowest, which it also tried at 24 other places. Another learned potential climbed from 32 copies of the lowest tops. DFT tried 1 of the lowest paths, and a lower one may exist. Moves between sites and conformers are taken to be faster than the step. One calculator jumped between all these structures, which is the likely cause of any warning on its trajectory's energy.", "known_errors": ["Against 15 barriers of small molecules on Ru, Rh, Ir and NiAl, derived from measurements (three are those of functionals that match molecular beams, one of them RPBE), the mean absolute error was 0.41 eV (46% of the mean size) in rev-vdW-DF2, 0.50 (55%) in r²SCAN+rVV10, 0.35 (39%) in optB88-vdW and 0.16 (18%) in RPBE. On average rev-vdW-DF2 put the 7 from the gas 0.56 eV (77%) too low, the 5 splittings on the surface 0.29 eV (31%) too low and the 3 recombinations 0.28 eV (22%) too high. In rev-vdW-DF2, 29 differences between them of over 0.2 eV (0.87 on average) were 58% off, and 86% had the right sign. So rev-vdW-DF2 missed our pass mark (0.2 eV and 25%, with differences under 50% off and 85% right in sign). RPBE met it. Trends between faces are barely tested. No measured case had a halogen, a precursor or a large ligand, or was on Mo or a silicide.", "In all 26 whole reactions that were checked against tabulated enthalpies (of metal halides, carbonyls and RuO₄), all four methods put the way from the gaseous precursor to the film too far uphill, by a mean 1.6 to 1.9 eV a molecule (47% to 57% of the mean size). Their spread doesn't show this error, and how it's shared among the steps is unknown.", "A random 162 steps were searched again on PET-MAD alone, about three times as hard and from another seed. In rev-vdW-DF2 its top was over 0.1 eV lower (about 14% of a typical barrier) in 24, and that much higher in 11. Only 10 of the lower ones were converged saddles that lead to the products, and those were at most 0.5 eV lower.", "As a test of the program alone, VASP made r²SCAN+rVV10 single points on the same structures for 1099 steps of smaller fragments without spin. Its barriers differed from our DFT code's by a mean 0.004 eV (0.6% of their mean size), and by at most 0.03."], "outcome": "The top is a saddle that was converged on DFT's forces, with a negative curvature along its mode. DFT relaxations from its two sides gave the structures before and after it. Those could stop at 0.05 eV/Å, so either may be a shelf and no true minimum.", "top_above_the_reactants_eV": {"rev-vdW-DF2": 1.44, "r²SCAN+rVV10": 1.61, "optB88-vdW": 1.49, "RPBE": 1.45, "range": "0.17 eV, 11% of their mean size (0.17 eV without RPBE)"}, "reaction_energy_eV": {"rev-vdW-DF2": 1.32, "r²SCAN+rVV10": 1.49, "optB88-vdW": 1.33, "RPBE": 1.23, "range": "0.26 eV, 19% of their mean size (0.17 eV without RPBE)", "signs": "agree"}, "rates": {"about": "By transition-state theory, at kT/h over the highest in free energy of the top and the two sides, with no tunnelling, diffusion or count of equivalent paths. Where two fragments meet, a constant is per site, and is to be multiplied by both coverages. The adsorbate's atoms vibrate harmonically on a rigid slab, with imaginary modes and those under 50 cm⁻¹ raised to that, which understates the entropy of what is loosely bound.", "°C": [200, 300, 400], "forward": {"rev-vdW-DF2_zero_point_change_to_the_top_eV": -0.17, "rev-vdW-DF2_prefactor_over_the_top_at_300_°C_per_s": "7.8e+11", "log10_rate_constant_per_s": {"rev-vdW-DF2": [-1.7, 0.7, 2.3], "r²SCAN+rVV10": [-3.5, -0.8, 1.1], "optB88-vdW": [-2.1, 0.3, 2.0], "RPBE": [-1.7, 0.7, 2.3], "range": [1.8, 1.5, 1.2], "range_without_RPBE": [1.8, 1.5, 1.2]}}, "backward": {"rev-vdW-DF2_zero_point_change_to_the_top_eV": -0.01, "rev-vdW-DF2_prefactor_over_the_top_at_300_°C_per_s": "3.4e+11", "log10_rate_constant_per_s": {"rev-vdW-DF2": [10.4, 10.5, 10.7], "r²SCAN+rVV10": [10.3, 10.5, 10.6], "optB88-vdW": [10.0, 10.3, 10.4], "RPBE": [9.4, 9.7, 10.0], "range": [1.0, 0.8, 0.7], "range_without_RPBE": [0.4, 0.2, 0.3]}}}, "in_rev-vdW-DF2": {"apart": {"Ti(NH3)Br4*": "Ti to 1 N and 4 Ti; Br to 1 Ti (×4)", "Ti(HBr)(NH2)Br3*": "Ti to 1 N and 4 Ti; Br to 1 Ti (×3); N to 1 Ti"}, "along_the_path": {"before": {"eV_against_the_top_on_the_structures_mesh": -0.41, "parting_N6–H7_Å": 1.05, "forming_Br2–H7_Å": 2.21, "bonded": "Ti to 1 N and 4 Ti; Br to 1 Ti (×3); N to 1 Ti"}, "top": {"eV_against_the_top_on_the_structures_mesh": 0.0, "parting_N6–H7_Å": 1.58, "forming_Br2–H7_Å": 1.57, "bonded": "Ti to 1 N and 4 Ti; Br to 1 Ti (×3); N to 1 Ti"}, "after": {"eV_against_the_top_on_the_structures_mesh": -0.04, "parting_N6–H7_Å": 2.18, "forming_Br2–H7_Å": 1.45, "bonded": "Ti to 1 N and 4 Ti; Br to 1 Ti (×3); N to 1 Ti"}}, "at_the_top": {"bonds_to_the_slab_Å": {"Ti1–N(s)": [2.0], "Ti1–Ti(s)": [2.98, 3.05, 3.05, 3.07], "Br3–Ti(s)": [2.66], "Br4–Ti(s)": [2.63], "Br5–Ti(s)": [2.63], "N6–Ti(s)": [2.26]}, "own_bonds_Å": {"Ti1–Br2": 3.04, "Ti1–Br3": 2.55, "Ti1–Br4": 2.55, "Ti1–Br5": 2.55, "Ti1–N6": 2.14, "Br2–H7": 1.57, "N6–H8": 1.03, "N6–H9": 1.03}, "bader_charge_e": -0.76, "bader_charges_e": {"Ti1": 1.66, "Br2": -0.35, "Br3": -0.61, "Br4": -0.59, "Br5": -0.59, "N6": -1.23, "H7": 0.25, "H8": 0.36, "H9": 0.36}, "work_function_eV": {"clean": 3.17, "with_it": 4.57}, "d_band_centre_of_the_bonded_atoms_when_clean_eV": 0.79, "largest_move_of_a_slab_atom_Å": 0.2, "wavenumbers_cm-1": "181i 41 45 50 64 80 101 110 128 134 138 156 171 179 221 267 316 437 506 585 659 750 980 1375 1463 3336 3427", "structure_Å": "Ti1 0.00 0.00 2.11; Br2 -0.70 -0.14 5.06; Br3 2.45 0.49 2.63; Br4 0.42 -2.47 2.59; Br5 -0.56 2.44 2.59; N6 -2.09 -0.42 2.27; H7 -1.54 -0.31 3.75; H8 -2.48 -1.35 2.47; H9 -2.81 0.29 2.47; Ti(s) -0.38 2.15 -0.02; Ti(s) 2.18 0.44 -0.01; Ti(s) -2.07 -0.42 0.01; Ti(s) 0.47 -2.13 -0.02; N(s) 0.05 0.01 0.11"}}, "notes": ["Past the top further bonds part, to give Ti(NH2)Br3* + HBr*, so the path doesn't end at the equation's products, and any backward rate follows only from detailed balance."], "doubts": ["Some of these results are doubtful; see the notes after them."], "notes_on_the_results": {"doubts": ["Ti(HBr)(NH2)Br3* is 0.95 eV higher in rev-vdW-DF2 in the lowest pose found with no bond past the usual limit."]}, "run_times": ["a search for a fragment's poses with the learned potential PET-MAD (105 atoms): 713 s on 16 vCPUs (Intel Xeon).", "a search for a step's saddles with the learned potential PET-MAD (105 atoms): 1,170 s on 16 vCPUs (Intel Xeon).", "rev-vdW-DF2 search for a saddle and its ends in our DFT code, with the learned potential PET-MAD choosing the steps (105 atoms): 815 s on 16 vCPUs (Intel Xeon).", "rev-vdW-DF2 relaxation of a slab in our DFT code (96 atoms): 72 s on 16 vCPUs (Intel Xeon).", "rev-vdW-DF2 single point on a slab in our DFT code, with a search for lower electronic states, 3 runs (96 to 105 atoms): 53 to 591 s each on 16 vCPUs (AMD EPYC, Intel Xeon).", "r²SCAN+rVV10 single point on a slab in our DFT code, with a search for lower electronic states, 2 runs (96 to 105 atoms): 141 to 254 s each on 16 vCPUs (AMD EPYC, Intel Xeon).", "optB88-vdW single point on a slab in our DFT code, with a search for lower electronic states, 2 runs (96 to 105 atoms): 53 to 199 s each on 16 vCPUs (AMD EPYC, Intel Xeon).", "RPBE single point on a slab in our DFT code, with a search for lower electronic states, 2 runs (96 to 105 atoms): 47 to 125 s each on 16 vCPUs (AMD EPYC, Intel Xeon).", "searches for saddles and their ends with a learned potential, and not DFT (105 atoms): 24 s on one shared H100.", "rev-vdW-DF2 force constants of an adsorbate by finite differences in our DFT code, 2 runs (105 atoms): 344 to 549 s each on 16 vCPUs (AMD EPYC)."]}